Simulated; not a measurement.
{"formula": "YPt3", "space_group": "Pm-3m", "property": "relaxed structure and ground state", "method": {"name": "revPBE", "program": "dft", "in_general": "The crystal is relaxed with density functional theory in a plane-wave PAW code, using revPBE, a GGA functional, with spin. DFT starts from a learned potential's guess (PET-MAD or PET-OMat) where that lies near the starting structure, and from the starting structure too where the guess goes far. A few collinear magnetic orders are tried wherever a moment survives, and the relaxation keeps the starting symmetry unless such an order lowers it. All this is at 0 K, for perfectly ordered crystals, without zero-point energy, spin–orbit coupling, a Hubbard U or long-range dispersion forces."}, "values": {"volume_Å3_per_atom": 17.79, "density_g_per_cm3": 15.73, "formation_energy_eV_per_atom": -0.977, "band_gap_eV": 0.0, "magnetic_order": "none"}, "structure": {"cell": {"a": 4.144}, "sites": [["Y", "1a", 0, 0, 0], ["Pt", "3c", 0, 0.5, 0.5]], "relaxed_in": "revPBE", "starting_structure": "a measured one from the Crystallography Open Database", "before_relaxation": {"space_group": "Pm-3m", "cell": {"a": 4.069}, "sites": [["Y", "1a", 0, 0, 0], ["Pt", "3c", 0, 0.5, 0.5]]}}, "measured": ["Measured at an unlisted temperature: a = 4.069 Å (Erdmann and Keller, Journal of Solid State Chemistry 7, 40, 1973; COD 1537937). The relaxed volume is 5.6% larger."], "notes_on_the_results": {"notes": ["Relaxed YPt₃: space group Pm-3m, 4 atoms in the primitive cell, 17.79 Å³ per atom, 15.73 g/cm³", "Neighbours: Y has 12 Pt at 2.93 Å [cuboctahedron]. Pt has 4 Y at 2.93 Å and 8 Pt at 2.93 Å [cuboctahedron].", "Formation energy: −0.977 eV per atom, from hcp Y (space group P6_3/mmc) and fcc Pt (space group Fm-3m).", "Magnetism: no moments. No lower state came from starting with parallel spins.", "Band gap (revPBE): none, so it is a metal. The density of states at the Fermi level, averaged over about 0.1 eV, is 0.81 per eV per atom."]}, "run_times": {"this_calculation": ["revPBE single point, 4 runs (4 atoms): from 4 s (128 k-points, spin-polarised) to 6 s (500 k-points, spin-polarised, light settings) on 4 vCPUs (AMD EPYC), summing to 20 s.", "revPBE relaxation, 2 runs (4 atoms, 5 steps): 7 s (9×9×9 k-mesh) and 17 s (3,456 k-points) on 4 vCPUs (AMD EPYC).", "revPBE single point with band energies (4 atoms, 686 k-points, bands at 118 k-points): 9 s on 4 vCPUs (AMD EPYC).", "Together these used 3.5 vCPU-minutes."]}}